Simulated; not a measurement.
{"formula": "Rh18Zn11B8", "space_group": "P4/mbm", "property": "orbital make-up of the electronic states", "method": {"name": "r²SCAN, with Löwdin's projections of the states", "program": "our DFT code", "known_error": "In our tests on 61 crystals, our DFT code and VASP agreed within 0.05 eV on a centre and 1 point on a share nine times in ten, but another choice of orbitals often changes a share by 10 to 60% of itself, and typically moves a centre by 0.1 eV, or by 0.3 for an early metal's d and 0.7 for a metal's p."}, "notes": ["Our DFT code projects the states on free atoms' orbitals, made orthogonal by Löwdin's method, and our own script averages over energy, so counts and shares are approximate.", "A shell's centre is the mean energy of the middle 80% of its filled states, over all its element's atoms, and its marks are the means around their 10% and 90% points. Its count includes its share of the bonds, so a formally empty shell has one too.", "In our tests against measurement (in arXiv:1505.05245 and arXiv:2007.11150), r²SCAN put the d states of Zn and Cd 1.6 to 3.2 eV too high.", "Energies are from the Fermi level, and states are counted down to −12 eV, or −17 for Zn 3d and B 2p. A shell may have gaps between its marks, so its centre is a mean and needn't be a level. Weight in a distant band can pull a mark far out, and the centre too.", "Densities of states are of both spins, and are converged to about 5%, except beside narrow peaks and in dips. Those at the Fermi level are averaged over about 0.1 eV, so beside a steep edge they take in its tail.", "The rest of the states lies in shells that aren't named, such as most elements' outer s, or in no orbital, as between the atoms. Most metals' empty p shells aren't projected on, so their neighbours' counts and shares take in part of that weight."], "structure": {"cell": {"a": 17.695, "c": 2.858}, "sites": [["Rh", "4g", 0.0802, 0.5802, 0], ["Rh", "8i", 0.0475, 0.3255, 0], ["Rh", "8i", 0.0658, 0.8989, 0], ["Rh", "8i", 0.0904, 0.7422, 0], ["Rh", "8i", 0.1593, 0.2115, 0], ["Zn", "2b", 0, 0, 0.5], ["Zn", "4h", 0.2127, 0.7127, 0.5], ["Zn", "4h", 0.3317, 0.8317, 0.5], ["Zn", "4h", 0.4494, 0.9494, 0.5], ["Zn", "8j", 0.032, 0.1876, 0.5], ["B", "8j", 0.0392, 0.6652, 0.5], ["B", "8j", 0.1234, 0.8329, 0.5]], "relaxed_in": "r²SCAN", "starting_structure": "a measured one from the Crystallography Open Database"}, "values": {"filled_shells": {"Rh 4d": {"electrons_per_atom": 8.4, "centre_eV": -2.94, "lower_mark_eV": -6.1, "upper_mark_eV": -1.0}, "Zn 3d": {"electrons_per_atom": 10.0, "centre_eV": -7.25, "lower_mark_eV": -7.7, "upper_mark_eV": -6.4}, "B 2p": {"electrons_per_atom": 2.4, "centre_eV": -4.84, "lower_mark_eV": -7.4, "upper_mark_eV": -1.7}}, "states_at_the_fermi_level_per_eV_per_atom": 0.26, "mean_states_per_eV_per_atom_in_ranges_from_the_fermi_level": {"−1.5 to 0 eV": 0.73, "−0.3 to 0 eV": 0.28, "0 to 0.3 eV": 0.25, "0 to 1.5 eV": 0.29}, "shares_at_the_fermi_level_percent": {"Rh 4d": 70, "B 2p": 10, "Zn 3d": 1, "the rest": 19}, "states_at_the_fermi_level_per_eV_per_atom_of_its_element": {"Rh 4d": 0.37, "Zn 3d": 0.009, "B 2p": 0.12}}, "ground_state": {"method": "r²SCAN", "program": "our DFT code", "energy_above_hull_meV_per_atom": 6, "magnetic_order": "none"}, "notes_on_the_results": {"notes": ["Within 1.5 eV of the Fermi level the density of states, per eV and atom and averaged over about 0.1 eV, is highest (1.21) at −1.45 eV. Within 1.5 eV of the Fermi level it is lowest (0.20) at +0.70 eV."]}, "run_times": {"this_property": ["Our DFT code, r²SCAN single point with density of states (74 atoms, 108 k-points, 368-point k-mesh for the density of states): 23 min on 16 vCPUs (Intel Xeon)."]}}